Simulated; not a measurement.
{"defect": "a dangling bond on Si, backed by two C and one N", "passivant": "H", "place": "0.7 Å into the 4H-SiC from interface 1, 4H-SiC(11-20) under nitrided SiO₂", "stack": "nitrided SiO₂ on 4H-SiC(11-20)", "series": ["one dangling bond's passivants (at H162, a dangling bond on Si, backed by two C and one N) in a stack of nitrided SiO₂ on 4H-SiC(11-20), by the passivant", "H on the dangling bonds in a stack of nitrided SiO₂ on 4H-SiC(11-20)"], "model": "The clean cell has 251 atoms and is 10.7 × 10.1 Å in the plane. It repeats 15 Å of 4H-SiC and 12 Å of amorphous SiO₂, with no vacuum. In the plane the 4H-SiC has r²SCAN's lattice constant (a = 3.078 Å). The film is one small, fully bonded network of about 2.3 g/cm³, which stands in for the glass. Each face has seven Si–O and one C–Si bonds to the film, with six threefold N atoms in place of C. The cell is one of 48 networks that were annealed by switching bonds under a model of springs, with four H atoms on chosen sorts of site. The learned potential PET-MAD relaxed the lowest, and r²SCAN chose among eight for a low energy, a clean gap, a small field in the channel and a usual density. The cell was aged until 47 anneals and pushes with PET-MAD proposed nothing that r²SCAN put 0.01 eV lower. r²SCAN then relaxed its atoms and its period. A real interface has many local structures, and this is only one.", "method": "Plane-wave PAW DFT in our DFT code, with waves that fade out about a cutoff of 510 eV and end at 561, the one k-point (¼, ¼, ¼) and 0.01 eV of Gaussian smearing. The meta-GGA r²SCAN and the screened hybrid HSE06 each relaxed all the atoms, at a fixed lattice. The learned potential PET-MAD, which knows no charge, relaxed 11 starts of the bare defect and 13 with the passivant, and proposed their forms. Rough neutral single points, and then the relaxed states' orbitals, suggested which charges could be stable with the Fermi level between about -1.6 and 4.7 eV on HSE06's scale below. No charge past ±4 was tried, nor past ±2 in a cell that differs from the clean one only by an O atom or an added H. r²SCAN relaxed the likeliest forms, and any that were built by rule, with the charge +1, 0 or −1 when bare and 0 with the passivant. In each charge that the passivated one held, it also relaxed any new form among the lowest two that another learned potential found from those forms and 32 or more distortions. HSE06 relaxed the lowest of them, and further starts. Each charge's lowest state was then solved again with a free spin and a search for lower electronic states. A charge counts only if it stays at the defect, and its periodic images are removed by this study's own solution of Komsa and Pasquarello's model for layered dielectrics. The single points are only of the charges that HSE06 holds. So small a cell can't show a shallow level. A layer's band edges are calculated apart, in the same functional on a k-mesh, and lined up by the potential at its inner atoms. They are the bulk material's, and lack a thin layer's confinement, though a monolayer's are those of the lone sheet. A crystal's have r²SCAN's shift from spin–orbit coupling, which nothing else has, and a glass's lie in the tails of its bands. No energy has vibrations or temperature.", "known_errors": "Against 10 measured activation energies of H₂'s reaction with dangling bonds and of the H's loss, with zero-point terms, HSE06 was 0.35 eV off on average (16% of their size). That missed our marks, but beat predicting no change between like cases. The others' mean misses were: HISS 0.36 eV (17%), r²SCAN 0.39 eV (18%). At the Si and Ge of a channel, its barriers counted from H₂ in the gas were on average 0.33 eV too low (21%), and its energies to free an H atom 0.48 eV too high (18%). Some of the measured barriers count from H₂ dissolved in the oxide, which could move that first error by 0.1 eV (6%) either way. Those are all in Si, SiGe, SiC or SiO₂, and no other material's, passivant's or step's energy was checked. r²SCAN's anharmonic X–H stretches were on average 2.6% from 12 measured ones, some of them on free surfaces. That failed our check, as it did no better between like cases than predicting no change. Against 10 measured levels of dangling bonds at Si and SiC under SiO₂, HSE06 was 0.58 eV off on average (28% of the gap). That failed our check, as it did no better between like cases than predicting no change. On Si its +1/0 levels were on average 0.31 eV too low (28%), and its 0/−1 levels 0.13 eV too high (12%). On SiC those of a C adatom over a second-layer C, which may not be the measured centre, were 2.01 eV too high (62%). On the hollow site, which was tried afterwards, its +1/0 level was 0.43 eV too low (13%), and its 0/−1 level 0.92 eV too high (28%). Against 46 measured levels of main-group defects in bulk crystals, placed in the middle of such stacks' channels, HSE06 gave a value for 43, and was 0.13 eV off on average (7% of the gap). That missed our marks, but beat predicting no change between like cases. Against 24 measured levels of transition metals placed likewise, HSE06 was 0.18 eV off on average (13% of the gap). That passed our check. Against 9 measured levels in insulators, which are less surely assigned, HSE06 gave a value for 7, and was 0.54 eV off on average (8% of the insulator's calculated gap), mostly too low. That missed our marks, but beat predicting no change between like cases. Against 36 measured valence offsets at insulators, HSE06 was 0.73 eV off on average (36% of their size), mostly too low. That missed our marks, but beat predicting no change between like cases. HSE06's isotropic hyperfine couplings were a median of 22% from 9 measured ones. That missed our marks, but beat predicting no change between like cases. A 4×4 k-mesh moved r²SCAN's formation energies of seven defects by up to 0.03 eV (about 1%) in a stack on Si that is 12 Å wide, and a Si vacancy's by 0.18 eV (about 5%) in one of 11 Å. The search for forms had one round unless the method says two, and it can miss a lower one, above all in a glass. After one round, a harder search put some charge over 0.1 eV lower in r²SCAN in 18 of 70 random defects, by 0.55 eV on average (19% of those formation energies) and up to 1.3. After two, a third round did so in 8 of 50 others, by 0.47 eV on average (23% of those formation energies) and up to 1.0. A state with fewer than two unpaired electrons had our DFT code's light search for lower electronic states, and its standard one lowered none of 180 such states. In 139 defects, VASP's r²SCAN levels on the same structures differed by 0.02 eV on average (0.8% of the first layer's HSE06 gap). In 73 cases drawn at random, a wider search from another seed found a passivated form over 0.1 eV lower in r²SCAN for 21, by up to 3.44 eV (74% of its binding energy). In 69 cases, VASP's r²SCAN binding energy on the same structures differed by 0.03 eV on average (0.5%).", "notes": ["The passivated site is the clean stack's own, which was built round this H.", "In each charge the search preferred forms in which the passivant stays as a cap on that atom. One with other bonds can be lower.", "The lone interstitial: In HSE06's charge +1 it brings the new bond C82–H252. In HSE06's charge −1 it brings the new bonds Si69–H252, Si83–H252, Si95–H252 and Si101–H252.", "With the passivant: No other charge was run, as no form had an orbital at the defect that could take one in that range. This cell can't show a shallow level."], "conventions": "Edges, levels and orbitals count from each functional's own valence edge of 4H-SiC, where that layer comes nearest to the bare defect, though a lone interstitial inside that layer counts from the edge at its own place. A built-in field makes that edge vary with depth, which moves any energy that changes the charge. A binding energy is what it takes to remove the passivant, and a reaction energy is negative where passivation gives energy off. An energy at an edge or at mid-gap has the Fermi level there in 4H-SiC, and each defect in its lowest held charge. Atoms keep their numbers in the clean stack, added ones follow those, and z runs across the layers. Each near atom is at its periodic image nearest the defect, so a bond may cross the cell's edge. An IAO charge is an atom's charge in our DFT code's intrinsic atomic orbitals.", "band_edges_eV": {"HSE06": {"4H-SiC": {"valence": 0.0, "conduction": 3.13}, "amorphous SiO₂": {"valence": -2.53, "conduction": 4.94}}, "HISS": {"4H-SiC": {"valence": 0.0, "conduction": 3.67}, "amorphous SiO₂": {"valence": -2.92, "conduction": 5.62}}, "TASK": {"4H-SiC": {"valence": 0.0, "conduction": 2.96}, "amorphous SiO₂": {"valence": -2.37, "conduction": 6.13}}, "r²SCAN": {"4H-SiC": {"valence": 0.0, "conduction": 2.6}, "amorphous SiO₂": {"valence": -2.12, "conduction": 4.24}}, "G₀W₀ from HSE06, in the bulk crystal, on HSE06's scale, with no like correction to the defect's levels": {"known_error": "G₀W₀'s edges aren't shown to be better than the hybrids'. It has no vertex terms or vibrations, its gap of Si is 1.41 eV, or 26% over the 1.12 measured at room temperature, and a start from r²SCAN made seven crystals' gaps 6 to 15% narrower.", "4H-SiC": {"valence": -0.68, "conduction": 3.01}}}, "binding_energy_eV": {"against a free H atom": {"with both in charge 0": {"HSE06": 3.94, "HISS": 4.02, "r²SCAN": 3.97}, "at the valence edge": {"HSE06": 2.55, "HISS": 2.38, "r²SCAN": 3.06}, "at mid-gap": {"HSE06": 3.94, "HISS": 4.02, "r²SCAN": 3.97}, "at the conduction edge": {"HSE06": 3.57, "HISS": 3.56, "r²SCAN": 3.73}}, "against interstitial H, as found at one place 6.8 Å into the 4H-SiC": {"at the valence edge, where HSE06 gives that the charge +1": {"HSE06": 0.91, "r²SCAN": 1.78}, "at mid-gap, where HSE06 gives that the charge +1": {"HSE06": 3.87, "r²SCAN": 3.99}, "at the conduction edge, where HSE06 gives that the charge −1": {"HSE06": 2.39, "r²SCAN": 2.62}}}, "reaction_energy_at_mid-gap_eV": {"exchanging atoms with H₂ molecules": {"HSE06": -1.68, "HISS": -1.76, "r²SCAN": -1.63}}, "effect on the gap of 4H-SiC": {"bare, it has a deep level in the gap; with the passivant, it is neutral across the gap": ["HSE06", "HISS", "r²SCAN"]}, "lowest_held_charges_as_the_Fermi_level_rises_through_that_gap": {"bare": {"HSE06": ["+1", "0", "−1"], "HISS": ["+1", "0", "−1"], "TASK": ["+1", "0", "−1"], "r²SCAN": ["+1", "0", "−1"]}, "passivated": {"HSE06": ["0"], "HISS": ["0"], "r²SCAN": ["0"]}}, "charge_transition_levels_eV": {"bare": {"+1/0": {"HSE06": 1.39, "HISS": 1.64, "TASK": 1.03, "r²SCAN": 0.91}, "0/−1": {"HSE06": 2.76, "HISS": 3.22, "TASK": 2.59, "r²SCAN": 2.37}}, "passivated": "No deep level was found."}, "agreement_of_the_functionals": {"spread_of_the_binding_energy_at_mid-gap": "0.08 eV, or 2% of HSE06's binding energy", "all_give_the_reaction_with_the_elements_one_sign": true, "all_give_one_effect_on_the_gap": true}, "bare_at_mid-gap_in_HSE06": [{"charge": "0", "net_spin_moment_mu_B": 1, "atoms": [{"atom": "Si157", "bonds_angstrom": {"N148": 1.772, "C144": 1.898, "C158": 1.91}, "bond_angles_degrees": [102.7, 110.5, 115.6], "iao_charge": 0.87, "iao_charge_in_the_clean_stack": 1.03}], "largest_move_of_a_host_atom_angstrom": {"within 5 Å": 0.01, "beyond": 0.01}, "hirshfeld_spins": {"Si157": 0.61}, "hyperfine_couplings_MHz": [{"atom": "Si157", "isotope": "Si-29", "isotropic": -701.7, "principal_values": [-840.3, -632.7, -632.1]}, {"atom": "C158", "isotope": "C-13", "isotropic": 38.6, "principal_values": [33.1, 33.5, 49.3]}, {"atom": "C144", "isotope": "C-13", "isotropic": 34.0, "principal_values": [28.1, 28.3, 45.7]}, {"atom": "Si139", "isotope": "Si-29", "isotropic": -28.0, "principal_values": [-33.5, -25.5, -25.0]}], "localised_orbitals": [{"eV": 0.8, "spin": "up", "filling": 1.0, "share_on_the_near_atoms": 0.87, "largest_shares": {"Si157": 0.52, "C144": 0.08}}, {"eV": 3.34, "spin": "down", "filling": 0.0, "share_on_the_near_atoms": 0.81, "largest_shares": {"Si157": 0.48}}], "included_correction_for_periodic_images_eV": 0.0}], "passivated_in_HSE06": [{"charge": "0", "net_spin_moment_mu_B": 0, "atoms": [{"atom": "Si157", "bonds_angstrom": {"H162": 1.478, "N148": 1.767, "C144": 1.893, "C158": 1.903}, "bond_angles_degrees": [102.6, 107.9, 109.2, 110.2, 111.2, 115.5], "iao_charge": 1.03, "iao_charge_in_the_clean_stack": 1.03}, {"atom": "H162", "bonds_angstrom": {"Si157": 1.478}, "iao_charge": -0.12, "iao_charge_in_the_clean_stack": -0.12}], "distances_across_the_defect_angstrom": {"Si157–H162": 1.48}, "largest_move_of_a_host_atom_angstrom": {"within 5 Å": 0.0, "beyond": 0.0}, "included_correction_for_periodic_images_eV": 0.0, "near_atoms_angstrom": {"H162": [-0.29, -0.25, 0.63], "Si157": [0.29, 0.25, -0.63], "N148": [1.87, -0.52, -0.85], "C158": [0.29, 2.15, -0.62], "C144": [-0.69, -0.4, -2.12], "Si147": [1.89, -2.27, -0.6], "N160": [0.31, -3.02, -0.82], "Si143": [-0.63, -2.3, -2.15], "Si151": [-1.46, 2.86, -0.71], "Si137": [-2.46, 0.25, -2.19], "Si174": [1.28, 2.99, 0.74], "O243": [-2.24, 2.42, 0.64], "O198": [-2.37, -2.48, 0.42], "O194": [0.84, 2.56, 2.24], "Si129": [2.85, 0.2, -2.16], "O228": [-2.3, -1.11, 2.61], "Si125": [0.21, 0.22, -3.7], "Si139": [1.14, 2.76, -2.21], "Si188": [-2.33, -2.58, 2.0]}}], "hydrogen's_vibrations_in_r²SCAN": {"charge": "0", "stretches_with_only_that_bond's_atoms_moving_per_cm": [{"bond": "Si157–H162", "length_angstrom": 1.479, "with_H": {"harmonic": 2238, "anharmonic_fundamental": 2173}, "with_D": {"harmonic": 1610, "anharmonic_fundamental": 1576}}], "harmonic_modes_of_its_H_with_all_other_atoms_held_per_cm": [770, 797, 2203], "their_zero_point_energy_eV": {"H": 0.234, "D": 0.165}}, "run_times": ["r²SCAN relaxation in our DFT code, 33 runs (250 to 252 atoms): 35 to 207 s each on 16 vCPUs (AMD EPYC, Intel Xeon).", "search of the defect's forms with the learned potential PET-MAD, 4 runs (250 to 252 atoms): 169 to 793 s each on 16 vCPUs (AMD EPYC, Intel Xeon).", "r²SCAN single point with a search for lower states in our DFT code, 9 runs (250 to 252 atoms): 76 to 164 s each on 16 vCPUs (AMD EPYC, Intel Xeon).", "r²SCAN rough single points on the proposed forms in our DFT code, 10 runs (250 to 252 atoms): 59 to 96 s each on 16 vCPUs (AMD EPYC, Intel Xeon).", "HSE06 relaxation in our DFT code, 2 runs (251 atoms): 180 to 246 s each on 16 vCPUs (AMD EPYC).", "HSE06 single point with a search for lower states in our DFT code, 7 runs (250 to 252 atoms): 25 to 33 s each on one H200.", "HSE06 relaxation in our DFT code, 7 runs (250 to 252 atoms): 13 to 22 s each on one H200.", "HISS single point with a search for lower states in our DFT code, 4 runs (250 to 251 atoms): 41 to 48 s each on one H200.", "TASK single point with a search for lower states in our DFT code, 4 runs (250 to 251 atoms): 71 to 186 s each on 16 vCPUs (AMD EPYC, Intel Xeon).", "relaxations with a learned potential, and not DFT, 7 runs (251 to 252 atoms): 4 to 14 s each on one shared H100.", "HSE06 single point with a search for lower states in our DFT code (251 atoms): 1,293 s on 16 vCPUs (Intel Xeon).", "HISS single point with a search for lower states in our DFT code (251 atoms): 55 s on one H100.", "r²SCAN displacements of hydrogen in our DFT code (251 atoms): 417 s on 16 vCPUs (Intel Xeon).", "HSE06 relaxation in our DFT code, 2 runs (252 atoms): 14 to 20 s each on one H100."]}